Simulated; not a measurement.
{"formula": "SrLu2O4", "space_group": "Pnma", "property": "point defect", "of": {"defect": "Ho on Lu's site", "site": ["Lu", "4c", 0.0739, 0.25, 0.3883]}, "method": {"name": "r²SCAN supercell at one k-point, searched from several starting structures in PBEsol, corrected for its size, and set against HSE06's band edges, with the 4f electrons of Ho held in the core, as many as Ho³⁺ has", "program": "VASP 6.6.1, with our DFT code for the band edges and the permittivity, and pydefect 0.10.1 for the correction", "known_error": "This sort of defect wasn't checked systematically, but donors' levels deeper than 0.1 eV were 0.4 eV from measured ones on average, and anion vacancies' 0.6 eV; any level at which the 4f shell of Ho gains or loses an electron is missing, and so is any charge that needs one; formation energies were 0.5 eV off for Schottky and Frenkel pairs, nearly all in halides, and a like calculation of neutral oxygen vacancies was 0.8 eV off."}, "notes": ["The 4f electrons of Ho are held in the core, so any band edge, level or trapping that they would bring is left out.", "An electron that might trap itself beside it wasn't sought. Only the nearest neighbours are listed, so longer bonds may be left out.", "The remaining notes are on the crystal's structure and ground state.", "The gap in r²SCAN is typically 20 to 30% too narrow, by our tests."], "caution": "Some of these results are doubtful; see the notes after them.", "structure": {"cell": {"a": 9.965, "b": 3.331, "c": 11.73}, "sites": [["Sr", "4c", 0.2462, 0.25, 0.1508], ["Lu", "4c", 0.0739, 0.25, 0.3883], ["Lu", "4c", 0.0786, 0.25, 0.8912], ["O", "4c", 0.0757, 0.25, 0.5762], ["O", "4c", 0.2902, 0.25, 0.8306], ["O", "4c", 0.3776, 0.25, 0.521], ["O", "4c", 0.4816, 0.25, 0.2832]], "relaxed_in": "r²SCAN", "starting_structure": "a calculated one from the Open Quantum Materials Database"}, "values": {"stable_charges": null, "transition_levels": null, "formation_energy_with_fermi_level_at_valence_band_top_eV": null, "formation_energy_with_fermi_level_in_mid_gap_eV": null}, "ground_state": {"method": "r²SCAN", "program": "our DFT code", "energy_above_hull_meV_per_atom": 0, "magnetic_order": "none"}, "notes_on_the_results": {"notes": ["Charges from +2 to −2 were calculated, in a supercell of 84 atoms whose images lie 10.0 Å apart. There, at one mean-value k-point, away from Γ, VASP relaxed 17 defect structures with PBEsol, and then, with r²SCAN, the best at each charge that the defect held. A relaxation stops, often at its first step in the second functional, once it is predicted to gain under 4 meV more in the first or 8 meV in the second, and that gain is counted. One that runs out of steps may have up to 50 meV left. The size correction (after Kumagai and Oba) uses a static permittivity of 15.9 to 17.7 by axis. Of two sites it is on the one that is lowest at a charge of 0, by 0.04 eV in PBEsol. Its other charges were started only there, and on another site its levels may differ.", "The band edges are HSE06's, by our DFT code, 5.3 eV apart. Aligned by the mean electrostatic potential, HSE06's valence-band top lies 0.94 eV below r²SCAN's, and its conduction-band bottom 0.30 eV above r²SCAN's, whose gap is 4.06 eV with the supercell's settings. Unless it is said below, a deep level stays put while those edges move, so its depth changes by that edge's shift.", "The defect's levels aren't settled, since r²SCAN puts Lu's 4f levels so high that they make much of the valence-band top, and would take a hole that belongs elsewhere.", "What follows is what came out all the same, and none of it is settled. The states that are counted give no level in the gap.", "At a charge of 0, it has 6 O at 2.23 to 2.30 Å, where Lu had 6 O at 2.21 to 2.27 Å.", "At a charge of +2 it can rearrange, but the best such structure that was found misses being stable by 0.31 eV where it comes nearest: it has 6 O at 2.11 to 2.31 Å, where Lu had 6 O at 2.21 to 2.27 Å, and lies 0.4 Å off the site, and two O have formed a bond of 1.56 Å.", "Formation energy, not settled: 0.00 eV with the Fermi level in mid-gap (0.00 eV at the valence-band top and 0.00 eV at the conduction-band bottom), under the conditions of growth that favour the defect most, with chemical potentials, counted from the elements at 0 K, of −0.79 eV for Ho and −0.62 eV for Lu, in equilibrium with solid SrHo₂O₄ from the Materials Project.", "These further numbers aren't settled. At a charge of +1 the search for a trapped hole found one that is bound by 0.27 eV, but only 17% of it lies on its leading atom. The distortion that traps the hole costs 0.45 eV, so that its light would peak at 4.58 eV.", "The remaining notes are on the crystal's structure and ground state.", "Learned potentials relaxed some other structures of this formula and put them higher, and DFT didn't calculate them, so one may still be lower."]}, "run_times": {"this_property": ["Our DFT code, r²SCAN single point (28 atoms, 24 k-points): 17 s on 4 vCPUs (AMD EPYC).", "Our DFT code, HSE06 single point (28 atoms, 12 k-points): 86 s on 16 vCPUs (AMD EPYC).", "Our DFT code, r²SCAN single point with band energies (28 atoms, 48 k-points, bands at 4 k-points): 30 s on 4 vCPUs (AMD EPYC).", "Our DFT code, r²SCAN DFPT Γ-point phonons, permittivity and Born charges with their ground state (28 atoms, 24 k-points, further k-points of its own for the field's response): 2.2 min on 16 vCPUs (AMD EPYC).", "pydefect, finite-size charge corrections, 19 runs: 2 to 7 s each on 4 vCPUs, summing to 53 s.", "Its runs, timed or not, include those on the perfect crystal, and any on an element, but not those behind its hull of competing phases."]}}